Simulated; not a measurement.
{"formula": "CuMn5O12", "space_group": "C2/m", "property": "orbital make-up of the electronic states", "method": {"name": "r²SCAN+U+rVV10 (U = 3 eV on Cu and 1.7 eV on Mn), with Löwdin's projections of the states", "program": "our DFT code", "known_error": "In our tests on eleven compounds of Cr to Ni, VASP's U, which acts on other orbitals than our DFT code's, gave the d states 1 to 9 points more of the valence edge, in one made the lowest empty state another band's, and moved the d states' centre up by up to 0.4 eV and the anion's p down by up to 0.6 in the five where those were compared, while another choice of orbitals often changes a share by 10 to 60% of itself."}, "notes": ["Our DFT code projects the states on free atoms' orbitals, made orthogonal by Löwdin's method, and our own script averages over energy, so counts and shares are approximate.", "A shell's centre is the mean energy of the middle 80% of its filled states, over all its element's atoms, and its marks are the means around their 10% and 90% points. Its count includes its share of the bonds, so a formally empty shell has one too.", "What a shell has below the lowest energy that is counted, as in the 2s bands of N, O and F, is left out, so its count can be short.", "Energies are from the valence-band top, and states are counted down to −12 eV. A shell may have gaps between its marks, so its centre is a mean and needn't be a level. Weight in a distant band can pull a mark far out, and the centre too.", "The U lowers the filled states of the shell that it acts on and raises the empty ones, so these figures depend on its size.", "The shares of the highest filled and the lowest empty state are means over any states that are degenerate with them. Those within 0.3 eV can differ, since a flatter band nearby can outweigh that state.", "The rest of the states lies in shells that aren't named, such as most elements' outer s, or in no orbital, as between the atoms. Most metals' empty p shells aren't projected on, so their neighbours' counts and shares take in part of that weight.", "The remaining notes are on the crystal's structure and ground state.", "In our tests on ten oxides and oxychlorides of divalent Cu, the gap in r²SCAN with a U missed measured ones by 0.4 eV on average, and was from 1.0 too narrow to 0.4 too wide.", "r²SCAN+U+rVV10 can choose the wrong magnetic order, or give one to a crystal that really has none.", "Where Cu is beyond divalent, the gap and the moments can be false: r²SCAN with a U gave both to LaCuO₃, whose films are paramagnetic metals (Wang et al., arXiv:2504.07369, 2025)."], "caution": "The crystal's structure or ground state is in some doubt; see the notes after the results.", "structure": {"cell": {"a": 4.944, "b": 8.629, "c": 8.902, "beta": 80.04}, "sites": [["Cu", "2a", 0, 0, 0], ["Mn", "2d", 0, 0.5, 0.5], ["Mn", "4g", 0, 0.3314, 0], ["Mn", "4h", 0, 0.1665, 0.5], ["O", "4i", 0.1326, 0, 0.6076], ["O", "4i", 0.2926, 0, 0.1057], ["O", "8j", 0.1327, 0.3335, 0.6078], ["O", "8j", 0.2071, 0.1712, 0.8897]], "relaxed_in": "r²SCAN+U+rVV10 (U = 3 eV on Cu and 1.7 eV on Mn)", "starting_structure": "a calculated one from the Alexandria database"}, "values": {"filled_shells": {"Cu 3d": {"electrons_per_atom": 8.9, "centre_eV": -4.86, "lower_mark_eV": -6.3, "upper_mark_eV": -2.3}, "Mn 3d": {"electrons_per_atom": 4.8, "centre_eV": -3.92, "lower_mark_eV": -6.1, "upper_mark_eV": -1.4}, "O 2p": {"electrons_per_atom": 4.8, "centre_eV": -2.94, "lower_mark_eV": -5.6, "upper_mark_eV": -0.7}}, "shares_within_0.3_eV_of_the_valence_band_top_percent": {"O 2p": 81, "Mn 3d": 9, "Cu 3d": 8, "the rest": 2}, "shares_within_0.3_eV_of_the_conduction_band_bottom_percent": {"O 2p": 62, "Cu 3d": 29, "Mn 3d": 7, "the rest": 3}, "shares_of_the_highest_filled_state_percent": {"O 2p": 89, "Mn 3d": 9, "the rest": 2}, "shares_of_the_lowest_empty_state_percent": {"O 2p": 56, "Cu 3d": 30, "Mn 3d": 10, "the rest": 4}, "other_spins_edge_below_the_valence_band_top_eV": 0.05, "other_spins_edge_above_the_conduction_band_bottom_eV": 0.48, "top_and_bottom_have_opposite_spins": true}, "ground_state": {"method": "r²SCAN+U+rVV10", "program": "our DFT code", "energy_above_hull_meV_per_atom": 150, "magnetic_order": "ferrimagnetic", "kind_of_order_is_decided_in_this_method": false}, "notes_on_the_results": {"notes": ["The remaining notes are on the crystal's structure and ground state.", "The magnetic order is undecided, since the lowest states are too close to rank with confidence.", "The electrons with a U may settle in several states, and this is the lowest that a search found in this cell."]}, "run_times": {"this_property": ["Our DFT code, r²SCAN+U+rVV10 single point with density of states (18 atoms, 196 k-points, 1,183-point k-mesh for the density of states, spin-polarised): 99 s on 16 vCPUs (AMD EPYC)."]}}